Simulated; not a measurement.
{"property": "hyperfine couplings of a paramagnetic defect, as ESR and ENDOR would see them", "host": "monoclinic HfO₂", "formula": "HfO2", "defect": "C on a site of O next to La on a site of Hf", "symbol": "C_O–La_Hf", "charge": 0, "spin_S": "1/2", "lies_on": "site 1 of O's 2 kinds (4 Hf at a mean 2.20 Å in the crystal)", "method": "Every coupling is calculated by DFT, and not measured, in the plane-wave PAW program VASP 6.6.1 (a patched build), with the tensors as in Szász, Hornos, Marsman and Gali (Phys. Rev. B 88, 075202). Each is under its method's name: the screened hybrid HSE06; DD-PBE0, an unscreened hybrid with a share of 1/ε∞ = 0.22 of exact exchange (with ε∞ from r²SCAN in our DFT code); the meta-GGA r²SCAN; or the GGA PBEsol. With less exact exchange a trapped carrier tends to spread further. The cell has 144 sites, on r²SCAN's lattice from our DFT code, with the Γ point alone, a cutoff of 400 eV and the PAW files C, Hf_sv, La_GW and O. The starting structure and the spin came from an earlier search over sites, shapes and spins, in r²SCAN and HSE06 in our DFT code. HSE06 relaxed it at that spin, aiming at forces under 0.05 eV/Å. Each method was then made self-consistent at that one structure and spin, from HSE06's orbitals. The contact term includes VASP's perturbative term for the core's polarisation at C and O, which VASP finds with a GGA's potential in every method. It leaves out the frozen core's polarisation at Hf and La. No quadrupole coupling is given for La and Hf, as the field gradient there depends too much on the PAW file or on spin–orbit coupling. The calculation is scalar-relativistic, with no spin–orbit coupling, and so has no g shift and no orbital term. It has no vibrations either. Nuclear spins, moments and abundances are from EasySpin's table, after Stone (IAEA INDC(NDS)-0658 and 0650).", "lab_check": "For nuclei other than transition-metal guests' own, the method passed its check against 73 measured couplings of 45 centres: HSE06's median error in a coupling's size was 7%, with 65 within 30%. DD-PBE0's was 7%, r²SCAN's 10% and PBEsol's 19%. HSE06's median error in 16 measured quadrupole couplings' sizes was 8%, and 58 of 71 centres had the point group of their source's model. Signs weren't checked, and many of the measured values were read from abstracts or from others' tables. Another 8 measured centres have no finished calculation.", "known_error": "In tests in HSE06 on a few centres, the largest coupling of the atom with the most spin changed by up to 7% in a cell twice as large (5 centres, in SiC, AlN, Si₃N₄ and HfO₂), by up to 3% with a higher cutoff and finer grids (9 centres), and by under 1% when relaxed further (10). In the first two of those tests, weaker couplings changed by up to 11% and 6%. All of those were at the Γ point. For five more centres in smaller cells of InGaZnO₄, In₂O₃ and ZnO, three of them at a mean-value point, the higher cutoff and finer grids changed none by over 4%. In narrower gaps the spin reaches further, and the errors are larger: for Se⁺ in Si, in PBEsol, 512 sites on a mesh changed the nearest Si's coupling by about 20%, and a weaker one by over a factor of two. Each PAW file was tested on a few small radicals or free ions, against all-electron X2C in PySCF in the same functional, with the coupling's operator by our own code. Each isotope below has VASP's error in a for the worst test with s-like spin, and for the worst with pure p or d spin, whose a comes from polarisation alone, where there was such a test. Those errors are percentages of the all-electron HSE06 value, and a positive one lies on the side away from zero. With p or d spin, much of r²SCAN's and PBEsol's difference from HSE06 in a is this error in the core's treatment, so b and the atoms' spins compare the functionals more fairly. The field gradients weren't tested in that way. Quadrupole couplings of B, Zn, Ga, Ge and In may be somewhat off. Searching 61 defects again, with three times the random moves, found a lower state at 7 of their 183 stable charges (4%).", "definitions": "Couplings are for H = S·A·I, with the state's whole spin S, and include the sign of the isotope's magnetic moment. The isotropic part a is the contact term. The axial part b is half of the dipolar principal value of largest size, so an axial tensor has a + 2b along its axis and a − b across it. At g = 2, 28.0 MHz splits a line by 1 mT. Vzz is the electric field gradient's principal value of largest size, and η is |Vxx − Vyy|/|Vzz|. In the methods other than HSE06, b and Vzz are from the principal values whose axes lie nearest to HSE06's. An atom's spin is the net spin, in electrons, of all the space that is nearer to it than to any other atom, so a vacancy's is shared among its neighbours. The parts by angular momentum are those within its PAW sphere, which misses much of a diffuse orbital and can take in some of a neighbour's. Places are in Å from the defect's middle. They and the axes are in the Cartesian frame of the primitive cell below. A small v is a vacancy.", "structure_in_HSE06": {"in_words": "One La lies on a 7-fold site of Hf, with 6 O at 2.24 to 2.45 Å and 1 C at 2.56 Å. One C lies 0.86 Å from a 4-fold site of O, with 1 O at 1.40 Å, 3 Hf at 2.13 to 2.49 Å and 1 La at 2.56 Å. Those two atoms are 2.56 Å apart.", "atoms_as_element_x_y_z_spin": ["La 0.70 0.73 0.78 0.03", "C -0.70 -0.73 -0.78 0.59", "O -1.95 -1.03 -1.35 0.18", "Hf -1.64 -1.88 0.75 0.00", "Hf -1.01 0.70 -2.36 0.01", "O 2.65 -0.23 1.30 0.00", "O 1.93 2.56 0.16 0.00", "O -0.94 2.07 1.96 0.00", "O 1.51 1.56 2.92 0.00", "O -0.50 -0.81 2.25 0.00", "O -0.45 2.11 -0.89 0.02", "Hf 1.13 -2.15 -1.71 0.06", "O -0.43 -3.32 -0.65 0.03", "O 0.55 -0.62 -3.17 0.01", "O -2.72 -0.24 1.26 0.01"]}, "spin_on_all_atoms_by_element": {"HSE06": {"C": 0.59, "Hf": 0.08, "La": 0.03, "O": 0.3}, "DD-PBE0": {"C": 0.59, "Hf": 0.08, "La": 0.03, "O": 0.3}, "r²SCAN": {"C": 0.59, "Hf": 0.08, "La": 0.03, "O": 0.31}, "PBEsol": {"C": 0.54, "Hf": 0.09, "La": 0.03, "O": 0.34}}, "isotopes": {"¹³C": {"I": "1/2", "γ/2π_MHz/T": 10.708, "natural_abundance_percent": 1.07, "tests_on_radicals": {"with s-like spin": {"all_electron_a_in_HSE06_MHz": 288, "VASP's_error_percent": {"HSE06": 1, "r²SCAN": 9, "PBEsol": 5}}, "with pure p spin": {"all_electron_a_in_HSE06_MHz": 83.2, "VASP's_error_percent": {"HSE06": 5, "r²SCAN": 40, "PBEsol": 19}}, "VASP's_error_in_b_in_HSE06_percent": 3}}, "¹³⁹La": {"I": "7/2", "γ/2π_MHz/T": 6.061, "Q_barn": 0.2, "natural_abundance_percent": 99.91, "tests_on_radicals": {"with pure d spin": "none", "with s-like spin": {"all_electron_a_in_HSE06_MHz": 2920, "VASP's_error_percent": {"HSE06": -8, "r²SCAN": -11, "PBEsol": -17}}, "VASP's_error_in_b_in_HSE06_percent": -2}}, "¹⁷⁷Hf": {"I": "7/2", "γ/2π_MHz/T": 1.728, "Q_barn": 3.37, "natural_abundance_percent": 18.6, "tests_on_radicals": {"with pure d spin": "none", "with s-like spin": {"all_electron_a_in_HSE06_MHz": 511, "VASP's_error_percent": {"HSE06": 10, "r²SCAN": 10, "PBEsol": 12}}, "VASP's_error_in_b_in_HSE06_percent": -7}}, "¹⁷O": {"I": "5/2", "γ/2π_MHz/T": -5.774, "Q_barn": -0.0256, "natural_abundance_percent": 0.038, "tests_on_radicals": {"with s-like spin": {"all_electron_a_in_HSE06_MHz": -275, "VASP's_error_percent": {"HSE06": 3, "r²SCAN": 15, "PBEsol": 6}}, "with pure p spin": {"all_electron_a_in_HSE06_MHz": -58.8, "VASP's_error_percent": {"HSE06": 5, "r²SCAN": 69, "PBEsol": 19}}, "VASP's_error_in_b_in_HSE06_percent": 2}}}, "about_the_shells": "No symmetry was imposed on the runs. The approximate point group has those of the crystal's operations that keep the nearby atoms within 0.07 Å (0.2 Å in a flexible network, if its bonds match), and the main spins and their couplings within 15%, in HSE06 or on a mesh if one was run. Spins and tensors are averaged over it, since the supercell and its k-point often have less symmetry than the defect. Where they split like nuclei by more than that, the group found is too low. A shell is the nuclei of one element that lie about as far from the defect's middle and whose principal values match within about 5% of the largest, by symmetry or by chance. Its values are their mean, and its place, neighbours and axis are those of one of them. Only the defect's own atoms, those with the most spin and the most strongly coupled are given, and none that lies nearly as close to the defect's image in the next cell. The values are for one frozen structure, whose spin can be gathered on fewer atoms than ESR finds. A real centre that hops or tunnels between like distortions shows their average, and one on another of the host's sites may differ.", "approximate_point_group": "C1", "shells": [{"nucleus": "¹³C", "count": 1, "role": "the defect's own and the one with the most spin in HSE06", "place_Å": "-0.70 -0.73 -0.78", "neighbours": "1 O at 1.40 Å, 3 Hf at 2.13 to 2.49 Å and 1 La at 2.56 Å", "spin_on_each_atom": {"HSE06": 0.595, "DD-PBE0": 0.59, "r²SCAN": 0.589, "PBEsol": 0.537}, "spin_in_its_sphere_in_HSE06": {"s": 0.015, "p": 0.293}, "isotropic_a_MHz": {"HSE06": 38.7, "DD-PBE0": 36.8, "r²SCAN": 88.4, "PBEsol": 29.4}, "core's_part_of_a_in_HSE06_MHz": -62.8, "axial_b_MHz": {"HSE06": 55.5, "DD-PBE0": 55.1, "r²SCAN": 57.6, "PBEsol": 49.2}, "principal_values_in_HSE06_MHz": [150, -18.9, -14.6], "axis_of_b_in_HSE06": "-0.41 0.77 0.49"}, {"nucleus": "¹³⁹La", "count": 1, "role": "the defect's own", "place_Å": "0.70 0.73 0.78", "from_the_nearest_atom_with_the_most_spin_Å": 2.56, "neighbours": "6 O at 2.24 to 2.45 Å and 1 C at 2.56 Å", "spin_on_each_atom": {"HSE06": 0.027, "DD-PBE0": 0.028, "r²SCAN": 0.027, "PBEsol": 0.033}, "spin_in_its_sphere_in_HSE06": {"s": 0.001, "p": 0.006, "d": 0.011, "f": 0.004}, "isotropic_a_MHz": {"HSE06": 5.36, "DD-PBE0": 4.46, "r²SCAN": 7.27, "PBEsol": -0.82}, "axial_b_MHz": {"HSE06": 18.6, "DD-PBE0": 18.8, "r²SCAN": 19.9, "PBEsol": 19.8}, "principal_values_in_HSE06_MHz": [42.7, -15.8, -10.8], "axis_of_b_in_HSE06": "0.94 0.17 0.29"}, {"nucleus": "¹⁷⁷Hf", "count": 1, "place_Å": "1.13 -2.15 -1.71", "from_the_nearest_atom_with_the_most_spin_Å": 2.49, "neighbours": "6 O at 2.02 to 2.21 Å and 1 C at 2.49 Å", "spin_on_each_atom": {"HSE06": 0.059, "DD-PBE0": 0.059, "r²SCAN": 0.058, "PBEsol": 0.058}, "spin_in_its_sphere_in_HSE06": {"s": 0.002, "p": 0.007, "d": 0.032}, "isotropic_a_MHz": {"HSE06": 80.6, "DD-PBE0": 79.8, "r²SCAN": 77.6, "PBEsol": 72.6}, "axial_b_MHz": {"HSE06": 12.0, "DD-PBE0": 12.0, "r²SCAN": 11.6, "PBEsol": 11.4}, "principal_values_in_HSE06_MHz": [105, 69.4, 67.8], "axis_of_b_in_HSE06": "-0.65 0.65 0.39"}, {"nucleus": "¹⁷O", "count": 1, "place_Å": "-1.95 -1.03 -1.35", "from_the_nearest_atom_with_the_most_spin_Å": 1.4, "neighbours": "1 C at 1.40 Å and 3 Hf at 2.21 to 2.38 Å", "spin_on_each_atom": {"HSE06": 0.183, "DD-PBE0": 0.183, "r²SCAN": 0.18, "PBEsol": 0.189}, "spin_in_its_sphere_in_HSE06": {"s": 0.004, "p": 0.149}, "isotropic_a_MHz": {"HSE06": -22.8, "DD-PBE0": -21.1, "r²SCAN": -34.8, "PBEsol": -9.62}, "core's_part_of_a_in_HSE06_MHz": 27.2, "axial_b_MHz": {"HSE06": -32.6, "DD-PBE0": -32.6, "r²SCAN": -30.8, "PBEsol": -31.7}, "principal_values_in_HSE06_MHz": [-87.9, 10.6, 9.0], "axis_of_b_in_HSE06": "-0.31 0.77 0.56", "quadrupole_coupling_eQVzz/h_MHz": {"HSE06": -7.17, "DD-PBE0": -7.13, "r²SCAN": -7.19, "PBEsol": -6.59}, "η_in_HSE06": 0.1}, {"nucleus": "¹⁷O", "count": 1, "place_Å": "-0.43 -3.32 -0.65", "from_the_nearest_atom_with_the_most_spin_Å": 2.6, "neighbours": "4 Hf at 2.12 to 2.35 Å", "spin_on_each_atom": {"HSE06": 0.028, "DD-PBE0": 0.028, "r²SCAN": 0.029, "PBEsol": 0.031}, "spin_in_its_sphere_in_HSE06": {"s": 0.002, "p": 0.02}, "isotropic_a_MHz": {"HSE06": -12.7, "DD-PBE0": -12.5, "r²SCAN": -14.2, "PBEsol": -10.5}, "core's_part_of_a_in_HSE06_MHz": 3.34, "axial_b_MHz": {"HSE06": -4.49, "DD-PBE0": -4.52, "r²SCAN": -4.82, "PBEsol": -4.79}, "principal_values_in_HSE06_MHz": [-21.7, -8.32, -8.17], "axis_of_b_in_HSE06": "-0.06 1.00 0.06", "quadrupole_coupling_eQVzz/h_MHz": {"HSE06": -1.4, "DD-PBE0": -1.4, "r²SCAN": -1.4, "PBEsol": -1.32}, "η_in_HSE06": 0.31}, {"nucleus": "¹⁷O", "count": 1, "place_Å": "2.34 -3.61 -2.39", "from_the_nearest_atom_with_the_most_spin_Å": 4.49, "neighbours": "3 Hf at 2.02 to 2.14 Å", "spin_on_each_atom": {"HSE06": 0.015, "DD-PBE0": 0.015, "r²SCAN": 0.017, "PBEsol": 0.018}, "spin_in_its_sphere_in_HSE06": {"s": 0.001, "p": 0.012}, "isotropic_a_MHz": {"HSE06": -11.6, "DD-PBE0": -11.6, "r²SCAN": -12.5, "PBEsol": -11.5}, "core's_part_of_a_in_HSE06_MHz": 1.91, "axial_b_MHz": {"HSE06": -2.5, "DD-PBE0": -2.53, "r²SCAN": -2.73, "PBEsol": -2.82}, "principal_values_in_HSE06_MHz": [-16.6, -9.17, -9.11], "axis_of_b_in_HSE06": "-0.46 0.84 0.29", "quadrupole_coupling_eQVzz/h_MHz": {"HSE06": -1.03, "DD-PBE0": -1.0, "r²SCAN": -0.91, "PBEsol": -0.87}, "η_in_HSE06": 0.58}, {"nucleus": "¹⁷⁷Hf", "count": 1, "place_Å": "-1.64 -1.87 0.75", "from_the_nearest_atom_with_the_most_spin_Å": 2.13, "neighbours": "6 O at 2.00 to 2.35 Å and 1 C at 2.13 Å", "spin_on_each_atom": {"HSE06": 0.005, "DD-PBE0": 0.005, "r²SCAN": 0.004, "PBEsol": 0.009}, "spin_in_its_sphere_in_HSE06": {"d": 0.003}, "isotropic_a_MHz": {"HSE06": -15.3, "DD-PBE0": -15.0, "r²SCAN": -18.5, "PBEsol": -13.0}, "axial_b_MHz": {"HSE06": 1.04, "DD-PBE0": 1.05, "r²SCAN": 1.03, "PBEsol": 1.04}, "principal_values_in_HSE06_MHz": [-16.6, -16.1, -13.2], "axis_of_b_in_HSE06": "0.26 0.92 -0.28"}, {"nucleus": "¹⁷O", "count": 1, "place_Å": "0.55 -0.62 -3.17", "from_the_nearest_atom_with_the_most_spin_Å": 2.7, "neighbours": "4 Hf at 2.20 to 2.22 Å", "spin_on_each_atom": {"HSE06": 0.013, "DD-PBE0": 0.013, "r²SCAN": 0.013, "PBEsol": 0.015}, "spin_in_its_sphere_in_HSE06": {"s": 0.001, "p": 0.009}, "isotropic_a_MHz": {"HSE06": -5.58, "DD-PBE0": -5.47, "r²SCAN": -6.21, "PBEsol": -4.62}, "core's_part_of_a_in_HSE06_MHz": 1.52, "axial_b_MHz": {"HSE06": -2.33, "DD-PBE0": -2.34, "r²SCAN": -2.51, "PBEsol": -2.44}, "principal_values_in_HSE06_MHz": [-10.2, -3.36, -3.12], "axis_of_b_in_HSE06": "-0.58 0.04 0.82", "quadrupole_coupling_eQVzz/h_MHz": {"HSE06": 0.7, "DD-PBE0": 0.69, "r²SCAN": 0.68, "PBEsol": 0.66}, "η_in_HSE06": 0.89}], "agreement_between_methods": {"about": "Each is against HSE06. The overlap is 1 − Σ|s − s′|/Σ(|s| + |s′|) over all atoms, and is 1 where their spins are the same. The counts and the mean are over the shells above that have a principal value of 5 MHz or more in HSE06, and the mean is of the changes' sizes, in the principal value whose axis lies nearest to that of HSE06's largest. DD-PBE0 has nearly HSE06's share of exact exchange in this host, so their agreement is little test.", "DD-PBE0": {"overlap_of_the_atoms'_spins": 1.0, "shells_with_the_same_sign_of_a": "8 of 8", "same_strongest_shell": true, "mean_change_in_the_largest_principal_value_percent": 1}, "r²SCAN": {"overlap_of_the_atoms'_spins": 0.99, "shells_with_the_same_sign_of_a": "8 of 8", "same_strongest_shell": true, "mean_change_in_the_largest_principal_value_percent": 13}, "PBEsol": {"overlap_of_the_atoms'_spins": 0.94, "shells_with_the_same_sign_of_a": "7 of 8", "same_strongest_shell": true, "mean_change_in_the_largest_principal_value_percent": 10}}, "host_crystal": {"space_group": "P2_1/c", "primitive_cell_Å": ["5.1136 0.0000 -0.0068", "0.0000 5.1816 0.0000", "-0.8647 0.0000 5.2237"], "supercell_matrix": [[-1, 2, -1], [1, 2, 1], [2, -1, -1]], "nearest_image_Å": 12.4}, "run_times": ["a rough start in PBEsol or PBEsol+U, an HSE06 relaxation, and the couplings in HSE06 and then in the three other methods, in VASP (144 atoms): 10,928 s on 16 vCPUs (Intel Xeon)."]}